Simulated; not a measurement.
{"formula": "NH4CoPO4·H2O", "space_group": "Pmn2_1", "property": "surface energy and band edges", "of": {"face": "(1 0 0)", "termination": "O, with 2 H at 0.42 Å beneath it as cut"}, "method": {"name": "r²SCAN+U+rVV10 (U = 2.3 eV on Co) on a slab, with HSE06 for the band edges that are marked so", "program": "dft", "known_error": "Magnets with a gap are untested, and on ten faces of other crystals ionisation energies were on average 0.8 eV too low in r²SCAN and 0.4 eV off in HSE06, and up to 1.7 and 1.1 too low. No slab in those tests had a U."}, "notes": ["The slab was started in the crystal's magnetic order, and no other was tried at the face.", "Layers, chains or molecules can stay where the learned potential left them, with forces under the limit, so the outer atoms' moves are unsure.", "The moments are sizes, for each element's outermost atoms, however deep those lie. Each is within a sphere whose radius is about 0.4 of its atom's shortest bond, so a change in that bond at the face changes the value by that alone.", "The cut breaks 4.8 Co–O (2.05 Å) bonds per nm², besides 9.6 H···O (1.95 to 1.98 Å) hydrogen bonds, for the two new faces together.", "The slab is bare and stoichiometric. A learned potential (PET-OMat) chose its cut and starting positions, from which r²SCAN+U+rVV10 relaxed it, with its middle held. A reconstruction may have been missed.", "The remaining notes are on the crystal's structure and ground state.", "In our tests on oxides, the gap in r²SCAN with a U missed measured ones by 0.5 eV on average, and was about as often too wide as too narrow.", "r²SCAN+U+rVV10 can choose the wrong magnetic order, or give one to a crystal that really has none."], "caution": "Some of these results are doubtful; see the notes after them.", "structure": {"cell": {"a": 5.592, "b": 8.73, "c": 4.752}, "sites": [["N", "2a", 0, 0.0269, 0], ["H", "2a", 0, 0.9615, 0.1844], ["H", "2a", 0, 0.9555, 0.8238], ["H", "4b", 0.1389, 0.3103, 0.4373], ["H", "4b", 0.1518, 0.0932, 0.9952], ["Co", "2a", 0, 0.4741, 0.8649], ["P", "2a", 0, 0.6929, 0.4379], ["O", "2a", 0, 0.2953, 0.5592], ["O", "2a", 0, 0.6656, 0.123], ["O", "2a", 0, 0.8662, 0.4977], ["O", "4b", 0.2199, 0.6169, 0.5856]], "relaxed_in": "r²SCAN+U+rVV10 (U = 2.3 eV on Co)", "starting_structure": "a measured one from the Crystallography Open Database", "slab": {"atoms": 84, "thickness_A": 16.8, "surface_cell": {"a": 4.75, "b": 8.73, "gamma": 90.0}}}, "values": {"surface_energy_J_per_m2": 0.64, "ionisation_energy_eV": 6.12, "electron_affinity_eV": 2.69, "ionisation_energy_hse06_eV": 6.7, "electron_affinity_hse06_eV": 2.06, "gap_at_face_eV": 3.43, "tensile_surface_stress_averaged_over_directions_N_per_m": -0.1, "outer_atoms_move_out_from_slab_middle_A": {"O": -0.15}, "moment_within_spheres_of_topmost_atoms_μB": {"Co": 2.52}, "their_moment_within_spheres_in_the_crystal_μB": {"Co": 2.61}}, "ground_state": {"method": "r²SCAN+U+rVV10", "program": "dft", "energy_above_hull_meV_per_atom": 0, "magnetic_order": "antiferromagnetic"}, "notes_on_the_results": {"notes": ["In HSE06 the crystal and the slab may have their open shells in different states, so its band edges are less sure.", "In the slab's middle, the orbitals that have a U started from the crystal's own filling. Near its faces they went on from a thinner slab's, which had started from that too. The free atoms were slightly shaken. Some or all of the outer Co ions ended in another filling than the crystal's. The outer ions' other fillings weren't searched, and one may lie lower."]}, "run_times": {"this_property": ["The learned potential PET-OMat, first guess at the structure, which DFT may not use (28 atoms): 9 s on 4 vCPUs (Intel Xeon).", "The learned potential PET-OMat, screening and relaxations of candidate slabs, 4 runs: from 3.2 min (at most 96 atoms, 1 face) to 13 min (at most 200 atoms, 5 faces) on 16 vCPUs (AMD EPYC), summing to 32 min.", "r²SCAN+U+rVV10 relaxation in a fixed cell, 9 runs (spin-polarised): from 34 s (28 atoms, 60 k-points, 6 steps) to 6.4 min (56 atoms, 8 k-points, cell with vacuum, 9 steps) on 16 vCPUs (Intel Xeon), summing to 27 min.", "r²SCAN+U+rVV10 single point, 12 runs (spin-polarised): from 15 s (28 atoms, 60 k-points) to 4.3 min (140 atoms, 10 k-points, cell with vacuum) on 16 vCPUs (Intel Xeon), summing to 14 min.", "r²SCAN+U+rVV10 single point with band energies, 5 runs (spin-polarised): from 10 s (28 atoms, 32 k-points, bands at 1 k-point) to 9.1 min (140 atoms, 10 k-points, bands at 22 k-points, cell with vacuum) on 16 vCPUs (Intel Xeon), summing to 16 min.", "HSE06 single point with band energies (28 atoms, 24 k-points, bands at 2 k-points, spin-polarised): 64 s on 16 vCPUs (Intel Xeon).", "HSE06 single point, 3 runs (spin-polarised, cell with vacuum): from 2.6 min (56 atoms, 6 k-points) to 6.2 min (84 atoms, 6 k-points) on 16 vCPUs (Intel Xeon), summing to 14 min.", "Together these used 28 vCPU-hours.", "These runs were for 3 cuts of its faces together."]}}